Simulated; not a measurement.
{"material": "amorphous SiO₂/largely crystalline HfO₂ with an oxide layer of 75% Be and 25% Li", "family": "dipole layers between amorphous silica and largely crystalline hafnia", "design": {"dopant": "Li", "codopant": "Be", "share": 75}, "added_cations_1e14_per_cm2": {"Be": 5.44, "Li": 1.81}, "method": "Learned potentials made this structure. NEP89 quenched the two films, and PET-MAD relaxed them, and then, with every mass set to 25 u, melted the middle of the stack at 5000 K, held it at 3200 K for 4.5 ps, cooled it to 1400 K in 9 ps and then to 100 K, and relaxed it. r²SCAN at 500 eV (PAW, Γ point, dipole correction) then relaxed it for up to 12 steps, towards 0.12 eV/Å. Atoms tagged 0 stayed where the potentials put them, and those tagged 2 moved as one body. The undoped stacks' and crystalline oxides' values were calculated beforehand in the DFT code, with the same PAW files. A threshold shift is the vacuum step of a blank, which is the same stack with a layer of HfO₂, less this stack's.", "check_against_measurements": "This method missed its check: for six elements, differences between mean shifts were 0.32 V off, where 0.25 was allowed and predicting no change gives 0.44. That supports a large change's direction, and not its size. The other quantities are unchecked. No measured shift was compared for Be. No measured shift was compared for Li.", "limits": "There is no silicon channel, gate metal or fixed charge, and the layer was put at the interface by hand. The potentials have no explicit long-range electrostatics. PET-MAD's energies favour large dipoles more than r²SCAN's do, so it probably exaggerates differences between layers. The slab's free faces can set its gap. The melt's height is fixed by an assumed volume for each oxide, which the added thickness mostly repeats.", "note": "This is one small glass. Its step scatters from glass to glass by 0.6 to 1.2 V, depending on the layer, so only the mean of many is a prediction. A state's shares are as the DFT code divides it among the atoms, and another division would give other shares.", "zero_of_the_shifts": "The blank only adds HfO₂ to HfO₂, which should shift nothing, yet its vacuum step lies 0.26 ± 0.05 V from that of the stack with no layer, for an unknown cause. So the zero of these shifts is unsure by about that much, and those from the blank were mostly more negative than the measured ones. This layer's mean shift is negative from the blank and positive from the stack with no layer, so the calculation doesn't show which way it moves a threshold.", "threshold_shift_of_all_cells_V": {"mean": -0.21, "standard_error": 0.079, "cells": 128, "mean_from_the_stack_with_no_layer": 0.055}, "r2SCAN": {"vacuum_step_hafnia_less_silica_eV": -1.764, "slab_gap_eV": 4.468, "highest_filled_state_shares": {"O": 0.95, "Si": 0.0, "Hf": 0.04, "Be": 0.0, "Li": 0.0}, "lowest_empty_state_shares": {"O": 0.39, "Si": 0.0, "Hf": 0.61, "Be": 0.0, "Li": 0.0}, "threshold_shift_V": -0.142, "largest_force_left_eV_per_angstrom": 0.094, "dopants": {"Be": {"effective_coordination_number": 3.0, "oxygen_bond_angstrom": 1.563, "share_of_its_oxygens_on_Si": 0.44, "share_of_its_oxygens_on_Hf": 0.67}, "Li": {"effective_coordination_number": 3.52, "oxygen_bond_angstrom": 1.955, "share_of_its_oxygens_on_Si": 0.0, "share_of_its_oxygens_on_Hf": 1.0}}, "Si_O_Si_bridges": 41, "oxygens_on_one_Si": 14, "O_O_bonds": 0}, "structure_from_the_learned_potentials": {"cell_angstrom": [10.5, 10.5, 28.0], "elements": "O O O O O Si O Si O O O O Si O Si O Si O Si O O O O Si O Si Si Si O Si O O O Si O Si Si O Si Si O O Si O O Si O Si O O O O O O O Si Si O O O O Si O O O O O O Si O O Si O Hf O O O O Hf Hf O O Hf O O Hf O O Hf O Hf O O O O O Hf O Hf O O O O O O O Hf O O O Hf Hf Hf O O Hf O Hf Hf O O O Hf Hf Hf O O O O O O Hf Hf Hf O O Hf O O O O O O Hf Be O Be Li Be Be O O O Li Be Be O O O", "tags": "000101110101011001100000000101101110000000101101110011000101111110111101122221211211221121212222121122221221211221121212221111222112111211111212111111111111111", "positions_angstrom": [[1.98, 3.914, 8.229], [7.871, 2.614, 8.347], [5.545, 5.747, 6.851], [5.065, 8.191, 10.66], [4.013, 0.08, 6.271], [1.672, 1.756, 12.226], [3.661, 4.468, 11.152], [1.755, 6.806, 14.091], [9.98, 6.447, 5.469], [8.412, 2.573, 13.646], [4.756, 4.007, 8.619], [7.64, 0.29, 12.417], [0.583, 4.335, 8.959], [7.203, 9.614, 9.995], [4.175, 9.178, 11.583], [0.914, 9.46, 9.209], [7.845, 2.907, 6.732], [2.762, 6.878, 15.322], [2.067, 10.455, 9.798], [8.814, 4.104, 6.211], [8.344, 1.584, 5.897], [6.611, 7.559, 8.528], [1.002, 4.284, 5.815], [5.262, 9.753, 6.887], [1.362, 9.98, 6.695], [8.335, 0.04, 6.419], [10.143, 5.045, 6.31], [8.329, 3.71, 12.547], [5.351, 8.254, 6.264], [6.44, 5.833, 11.805], [1.087, 3.202, 12.412], [2.798, 0.661, 8.523], [0.353, 7.569, 17.179], [8.22, 10.277, 11.032], [5.64, 1.736, 13.541], [9.176, 7.733, 6.108], [5.084, 4.227, 7.049], [10.095, 8.07, 7.404], [2.203, 3.553, 6.641], [0.196, 9.522, 7.76], [6.27, 3.27, 6.481], [4.989, 9.603, 8.474], [4.849, 1.578, 12.124], [9.394, 0.018, 7.674], [8.998, 0.93, 10.222], [4.927, 4.007, 10.214], [2.123, 1.965, 6.336], [3.768, 5.205, 12.605], [9.281, 9.082, 11.583], [6.118, 5.074, 10.412], [6.756, 10.362, 6.758], [8.835, 9.25, 5.49], [3.997, 8.726, 13.103], [4.936, 0.112, 11.517], [10.26, 2.956, 9.132], [2.582, 0.539, 6.923], [6.294, 7.138, 6.981], [2.784, 9.414, 10.806], [7.734, 7.048, 6.3], [4.116, 4.231, 13.909], [1.26, 8.289, 13.742], [9.502, 5.904, 14.064], [7.432, 7.032, 11.538], [2.388, 6.015, 12.821], [1.667, 1.24, 10.693], [10.331, 5.324, 7.912], [5.275, 2.56, 10.911], [0.663, 5.001, 10.407], [8.844, 2.442, 9.657], [8.4, 3.302, 10.978], [3.7, 4.014, 6.233], [5.983, 8.73, 9.445], [7.722, 1.557, 16.431], [1.905, 7.525, 21.003], [5.402, 0.842, 22.531], [0.154, 1.156, 20.704], [5.401, 3.649, 22.469], [2.148, 7.78, 18.917], [8.905, 2.275, 20.998], [4.058, 2.285, 14.915], [2.001, 10.187, 18.063], [1.902, 0.842, 22.526], [3.409, 3.64, 18.284], [6.326, 9.707, 14.829], [5.406, 8.902, 22.477], [5.406, 7.526, 21.007], [1.843, 2.514, 18.935], [8.493, 5.458, 15.195], [3.655, 10.191, 22.102], [9.162, 7.414, 13.499], [0.156, 10.193, 22.1], [5.606, 10.321, 18.277], [3.654, 1.157, 20.71], [8.905, 6.09, 22.528], [5.4, 6.089, 22.53], [7.158, 8.934, 20.525], [3.875, 9.364, 18.5], [0.154, 6.409, 20.708], [7.528, 0.887, 14.359], [5.496, 7.8, 18.939], [1.903, 6.089, 22.524], [3.654, 6.409, 20.708], [1.901, 3.649, 22.463], [7.154, 6.41, 20.715], [5.584, 3.337, 15.821], [3.648, 3.679, 20.513], [0.152, 4.938, 22.093], [10.456, 2.056, 17.057], [0.154, 8.929, 20.522], [7.043, 4.93, 17.418], [0.063, 3.54, 18.316], [3.65, 4.939, 22.094], [5.403, 2.275, 21.001], [8.642, 2.53, 18.692], [3.043, 2.72, 16.55], [7.156, 10.192, 22.106], [5.21, 2.652, 18.714], [1.903, 2.274, 20.995], [7.269, 9.2, 18.424], [1.908, 8.9, 22.472], [8.903, 3.651, 22.467], [0.149, 3.68, 20.51], [10.321, 9.53, 13.353], [2.317, 6.624, 17.267], [0.301, 9.167, 18.436], [9.098, 10.282, 18.06], [7.152, 3.683, 20.515], [7.154, 1.16, 20.717], [8.906, 8.901, 22.48], [4.077, 8.208, 16.873], [5.507, 6.156, 15.343], [7.152, 4.94, 22.099], [6.808, 2.939, 17.602], [5.766, 6.543, 17.211], [9.014, 7.747, 18.902], [8.909, 0.843, 22.528], [4.513, 9.068, 14.975], [9.543, 5.242, 17.689], [7.036, 4.663, 12.798], [1.637, 4.854, 17.882], [7.198, 7.967, 16.898], [3.663, 8.933, 20.521], [3.787, 0.334, 15.311], [8.906, 7.528, 21.008], [8.398, 5.214, 16.661], [9.059, 10.063, 14.725], [5.295, 4.708, 14.951], [7.82, 8.524, 15.177], [9.082, 1.348, 17.431], [0.49, 4.423, 11.774], [9.585, 4.848, 12.745], [0.513, 5.901, 14.617], [3.292, 1.814, 12.762], [1.739, 1.392, 17.213], [9.738, 6.747, 17.938], [8.585, 7.73, 12.089], [5.031, 6.211, 12.519], [0.896, 0.633, 13.094], [4.054, 5.532, 17.804]]}, "structure_after_r2SCAN": {"cell_angstrom": [10.5, 10.5, 28.0], "elements": "O O O O O Si O Si O O O O Si O Si O Si O Si O O O O Si O Si Si Si O Si O O O Si O Si Si O Si Si O O Si O O Si O Si O O O O O O O Si Si O O O O Si O O O O O O Si O O Si O Hf O O O O Hf Hf O O Hf O O Hf O O Hf O Hf O O O O O Hf O Hf O O O O O O O Hf O O O Hf Hf Hf O O Hf O Hf Hf O O O Hf Hf Hf O O O O O O Hf Hf Hf O O Hf O O O O O O Hf Be O Be Li Be Be O O O Li Be Be O O O", "tags": "000101110101011001100000000101101110000000101101110011000101111110111101122221211211221121212222121122221221211221121212221111222112111211111212111111111111111", "positions_angstrom": [[1.98, 3.914, 8.229], [7.871, 2.614, 8.347], [5.545, 5.747, 6.851], [5.106, 8.233, 10.652], [4.013, 0.08, 6.271], [1.744, 1.827, 12.206], [3.746, 4.539, 11.122], [1.865, 6.977, 13.968], [9.98, 6.447, 5.469], [8.512, 2.645, 13.584], [4.756, 4.007, 8.619], [7.715, 0.302, 12.389], [0.583, 4.335, 8.959], [7.225, 9.66, 9.946], [4.212, 9.24, 11.54], [0.914, 9.46, 9.209], [7.845, 2.907, 6.732], [2.888, 7.125, 15.184], [2.06, 10.472, 9.79], [8.814, 4.104, 6.211], [8.344, 1.584, 5.897], [6.611, 7.559, 8.528], [1.002, 4.284, 5.815], [5.262, 9.753, 6.887], [1.362, 9.98, 6.695], [8.335, 0.04, 6.419], [10.143, 5.045, 6.31], [8.399, 3.797, 12.509], [5.351, 8.254, 6.264], [6.541, 5.9, 11.725], [1.189, 3.284, 12.398], [2.798, 0.661, 8.523], [0.532, 7.873, 17.022], [8.254, 10.305, 10.98], [5.742, 1.842, 13.474], [9.176, 7.733, 6.108], [5.084, 4.227, 7.049], [10.095, 8.07, 7.404], [2.203, 3.553, 6.641], [0.196, 9.522, 7.76], [6.27, 3.27, 6.481], [4.989, 9.603, 8.474], [4.922, 1.638, 12.078], [9.394, 0.018, 7.674], [9.02, 0.976, 10.203], [4.998, 4.05, 10.19], [2.123, 1.965, 6.336], [3.864, 5.341, 12.529], [9.356, 9.136, 11.467], [6.202, 5.106, 10.357], [6.756, 10.362, 6.758], [8.835, 9.25, 5.49], [4.027, 8.798, 13.056], [4.984, 0.167, 11.488], [10.26, 2.956, 9.132], [2.582, 0.539, 6.923], [6.294, 7.138, 6.981], [2.811, 9.452, 10.785], [7.734, 7.048, 6.3], [4.208, 4.406, 13.852], [1.318, 8.431, 13.596], [9.628, 6.01, 13.979], [7.547, 7.076, 11.431], [2.495, 6.169, 12.712], [1.685, 1.266, 10.689], [10.331, 5.324, 7.912], [5.357, 2.604, 10.864], [0.699, 5.026, 10.386], [8.842, 2.476, 9.648], [8.424, 3.366, 10.95], [3.7, 4.014, 6.233], [6.01, 8.752, 9.424], [7.862, 1.737, 16.337], [2.077, 7.891, 20.848], [5.575, 1.208, 22.376], [0.327, 1.521, 20.549], [5.574, 4.015, 22.314], [2.304, 8.109, 18.775], [9.078, 2.641, 20.843], [4.186, 2.481, 14.826], [2.167, 10.505, 17.916], [2.075, 1.208, 22.371], [3.572, 3.942, 18.147], [6.382, 9.834, 14.747], [5.578, 9.268, 22.322], [5.578, 7.892, 20.852], [1.996, 2.836, 18.788], [8.626, 5.579, 15.116], [3.828, 10.557, 21.947], [9.262, 7.5, 13.39], [0.329, 10.559, 21.945], [5.771, 10.62, 18.069], [3.826, 1.522, 20.556], [9.077, 6.456, 22.373], [5.572, 6.454, 22.376], [7.331, 9.3, 20.371], [4.036, 9.683, 18.344], [0.327, 6.774, 20.554], [7.624, 0.978, 14.311], [5.675, 8.129, 18.787], [2.075, 6.455, 22.369], [3.826, 6.775, 20.553], [2.073, 4.015, 22.308], [7.326, 6.776, 20.56], [5.745, 3.539, 15.705], [3.82, 4.045, 20.358], [0.324, 5.304, 21.938], [10.602, 2.374, 16.886], [0.326, 9.295, 20.368], [7.192, 5.169, 17.329], [0.23, 3.848, 18.15], [3.823, 5.305, 21.94], [5.576, 2.64, 20.847], [8.812, 2.836, 18.544], [3.202, 2.984, 16.438], [7.328, 10.558, 21.952], [5.369, 2.951, 18.588], [2.076, 2.64, 20.84], [7.43, 9.493, 18.248], [2.08, 9.266, 22.317], [9.076, 4.016, 22.312], [0.322, 4.046, 20.355], [10.356, 9.635, 13.244], [2.485, 6.922, 17.142], [0.472, 9.484, 18.275], [9.274, 10.594, 17.936], [7.325, 4.049, 20.361], [7.327, 1.526, 20.562], [9.078, 9.267, 22.325], [4.196, 8.44, 16.772], [5.64, 6.355, 15.254], [7.325, 5.306, 21.944], [6.959, 3.172, 17.46], [5.938, 6.778, 17.103], [9.198, 8.081, 18.751], [9.082, 1.209, 22.373], [4.556, 9.253, 14.884], [9.698, 5.574, 17.587], [7.11, 4.752, 12.766], [1.802, 5.144, 17.698], [7.387, 8.18, 16.78], [3.836, 9.298, 20.366], [3.87, 0.53, 15.238], [9.078, 7.894, 20.853], [8.54, 5.468, 16.595], [9.134, 10.141, 14.661], [5.43, 4.904, 14.848], [7.875, 8.608, 14.992], [9.246, 1.641, 17.305], [0.564, 4.481, 11.759], [9.67, 4.916, 12.695], [0.65, 6.038, 14.504], [3.376, 1.911, 12.704], [1.877, 1.699, 17.057], [9.903, 7.08, 17.778], [8.714, 7.771, 11.963], [5.144, 6.318, 12.433], [0.971, 0.732, 13.11], [4.213, 5.831, 17.714]]}, "run_times": ["melt and quench of 2 cells with the learned potential PET-MAD, 64 runs (159 atoms): 2,230 to 5,603 s each on 4 vCPUs (AMD EPYC, Intel Xeon).", "r²SCAN relaxation, 128 runs (159 atoms): 107 to 1,411 s each on 16 vCPUs (AMD EPYC, Intel Xeon).", "HSE06 single point, 4 runs (159 atoms): 487 to 757 s each on 16 vCPUs (AMD EPYC, Intel Xeon)."]}